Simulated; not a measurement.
{"formula": "Pd8GaAl2", "space_group": "Immm", "property": "optical response and colour of a metal", "method": {"name": "r²SCAN", "program": "dft", "known_error": "In our tests on 21 metals, its reflectance near 633 nm missed the measured one by 4 percentage points in the median, but by 19 to 28 in copper, TiN and AuAl₂, and in an earlier test by 38 in VN."}, "notes": ["The spectrum is that of independent particles, without local fields or spin–orbit coupling. The free electrons' damping isn't calculated, but taken as 0.1 eV. The transitions between bands are smeared by 0.1 eV, and their lifetimes, which would smooth peaks and dips, are left out.", "A reflectance is a flat surface's at normal incidence, and the colour is that of its mirror reflection in daylight. They and ε are means over polarisations. The film is free-standing and has that mean ε, and the sunlight is AM1.5G. The sphere is far smaller than the wavelength, and a value for a range is a mean over photon energy.", "The lowest plasmon is taken as the first energy at which ε₁ rises through zero with an ε₂ under 2, or under 5 if that zero is sharp."], "structure": {"cell": {"a": 4.093, "b": 6.946, "c": 11.492}, "sites": [["Pd", "4g", 0, 0.3109, 0], ["Pd", "4i", 0, 0, 0.1415], ["Pd", "8l", 0, 0.2208, 0.3405], ["Ga", "2b", 0, 0.5, 0.5], ["Al", "4j", 0.5, 0, 0.3059]], "relaxed_in": "r²SCAN", "starting_structure": "a calculated one from the Alexandria database"}, "values": {"unscreened_plasma_energy_of_free_electrons_eV": 4.62, "least_unscreened_plasma_energy_over_polarisations_eV": 4.11, "polarisation_of_plasmon_and_onset": "along a", "lowest_plasmon_eV": null, "interband_onset_eV": null, "reflectance_percent": {"450 nm": 59, "550 nm": 62, "633 nm": 62, "650 nm": 63}, "permittivity_at_633_nm": {"ε1": -7.2, "ε2": 20}, "interband_ε2": {"0.5 eV": 96, "0.75 eV": 49, "1 eV": 35, "1.25 eV": 27, "1.5 eV": 26, "2 eV": 20, "3 eV": 10, "5 eV": 4.9}, "plasmonic_quality_−ε1/ε2_at_633_nm": 0.35, "colour_CIELAB": {"L*": 83, "a*": -1, "b*": 2, "C*": 2}, "sunlight_absorbed_by_an_opaque_piece_percent": 35, "daylight_through_a_10_nm_film_percent": 23, "width_of_hyperbolic_range_eV": 0.0, "absorption_of_a_small_sphere_in_water_um2_per_um3": {"400 to 700 nm": 18, "700 to 1350 nm": 4.8}, "mean_interband_ε2_from_800_to_2500_nm": 42}, "ground_state": {"method": "r²SCAN", "program": "dft", "energy_above_hull_meV_per_atom": 42, "magnetic_order": "none"}, "notes_on_the_results": {"notes": ["The free electrons' plasma energy is 4.62 eV (5.3 along a, 4.4 along b and 4.1 along c). The plasmon is given for light polarised along a, where the crystal conducts best. That polarisation's ε₁ first rises through zero at 1.47 eV, but with an ε₂ of 22 that is too damped to count as a plasmon. That polarisation has no plasmon up to 24 eV.", "For light polarised along a, the ε₂ of the transitions between bands is already over 1 at 0.3 eV, the lowest energy that is looked at, so no onset is given.", "At 633 nm, depending on the polarisation, it reflects 58% along a, 64% along b and 65% along c, a contrast of 7 points.", "The absorption of a small sphere of it in water has no strong, clear peak between 0.5 and 5 eV, but rises to 76 μm² per μm³ by 5 eV. The sphere's plasmon needs ε₁ near −3.5 and a small ε₂.", "From 5.17 eV to 6.78 eV, ε₁ is negative for one polarisation and positive for another, and that is the widest of several such stretches. But to count as hyperbolic it has to be larger in size than ε₂ in both, and no such range is 0.05 eV wide. Within that stretch it comes nearest at 6.28 eV, where ε is −0.53 + 4.4i along a, 0.05 + 4.2i along b and 0.44 + 4.4i along c."]}, "run_times": {"this_property": ["r²SCAN single point with independent-particle optics (11 atoms, 432 k-points, 174 bands, k·p interpolation between the k-points): 2.4 min on 4 vCPUs (AMD EPYC)."]}}